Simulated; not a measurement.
{"formula": "Sr2Fe2Si2C", "space_group": "C2/m", "property": "magnetic ordering temperature, exchange couplings and magnons", "method": {"name": "r²SCAN linear response, with a classical Monte Carlo", "program": "The DFT code and UppASD 6.0.2"}, "notes": ["The spins are turned slightly, with all the electrons free to relax, and the energy is mapped on E = −Σ J e·e over pairs of unit vectors, so a positive J favours parallel spins.", "The model leaves out anisotropy, which can hold a collinear order against a small gain.", "The Curie–Weiss temperature is much rougher than an ordering temperature, and can have the wrong sign where couplings compete.", "A coupling's neighbours are the number of such pairs that an atom of its first site has, on average.", "The remaining notes are on the crystal's structure and ground state.", "r²SCAN puts the magnetic metals Cr, Fe and Co too low in energy beside many of their compounds, so one that has been made can seem unstable, most of all where that element is among its competing phases.", "r²SCAN can give a metal moments that are too large, or that the real one lacks, and can choose the wrong order."], "caution": "Some of these results are doubtful; see the notes after them.", "structure": {"cell": {"a": 11.116, "b": 4.065, "c": 7.305, "beta": 127.08}, "sites": [["Sr", "4i", 0.4416, 0, 0.6931], ["Fe", "4i", 0.1855, 0, 0.0775], ["Si", "4i", 0.2001, 0, 0.7766], ["C", "2a", 0, 0, 0]], "relaxed_in": "r²SCAN", "starting_structure": "a calculated one, made by putting other elements into a structure from the Materials Project or the Crystallography Open Database and relaxing it with the learned potential PET-OMat"}, "values": {"neel_temperature_K": null, "mean_field_temperature_K": null, "curie_weiss_temperature_K": -469, "model_keeps_the_order": false, "magnon_bandwidth_meV": null, "mean_spins_with_what_they_induce_μB": {"Fe": 1.18}, "chief_couplings": [{"pair": "Fe–Fe", "distance_Å": 3.07, "neighbours": 2, "spins": "opposed", "J_meV": -27.5}, {"pair": "Fe–Fe", "distance_Å": 3.56, "neighbours": 1, "spins": "opposed", "J_meV": -52.2}, {"pair": "Fe–Fe", "distance_Å": 4.06, "neighbours": 2, "spins": "parallel", "J_meV": -5.0}, {"pair": "Fe–Fe", "distance_Å": 5.4, "neighbours": 2, "spins": "opposed", "J_meV": -3.2}, {"pair": "Fe–Fe", "distance_Å": 5.92, "neighbours": 4, "spins": "parallel", "J_meV": -4.1}, {"pair": "Fe–Fe", "distance_Å": 5.92, "neighbours": 1, "spins": "opposed", "J_meV": 0.9}, {"pair": "Fe–Fe", "distance_Å": 6.52, "neighbours": 2, "spins": "opposed", "J_meV": 6.3}]}, "ground_state": {"method": "r²SCAN", "program": "dft", "energy_above_hull_meV_per_atom": 106, "magnetic_order": "antiferromagnetic"}, "notes_on_the_results": {"notes": ["The state that began with all its spins parallel has lost its moments, and lies 31 meV per spin above this order in r²SCAN, which is far less than parallel spins do in the model. So its spins don't follow the model, and none of these values can be relied on.", "In this calculation it is a metal.", "All of one atom's couplings add up to: Fe +79.4 meV. In such a sum each counts as positive where it favours this order. The model fades them out between 12 and 24 Å, and each sum is of the faded ones, though the chief couplings are given whole. In the model, parallel spins lie 100 meV per spin above this order, with the structure held.", "Cooled in UppASD, the model ends in a spiral or canted state, 5.1 meV per spin below this order. That gain is 11.4% of the cooled state's energy. In that state the Fe–Fe pairs at 3.07 Å that are opposed in this order have a mean cosine of −0.54, and the Fe–Fe pairs at 6.52 Å that are opposed in this order have a mean cosine of +0.86.", "In a classical Monte Carlo (UppASD) the cooled state orders at 118 K, against 346 K in mean field. Since that state isn't the collinear order that was calculated, neither of its temperatures is given as a value. Couplings from small turns may not hold so far from the calculated order, so they suggest only that turning some spins would lower it. Moments this small change their size as they turn, which the model leaves out, so the temperatures may be wrong by a factor of two or more.", "The response is on a k-mesh of 756 points, with a smearing of 0.1 eV.", "A metal's distant couplings converge slowly. In our test on 142 metals of up to 16 atoms, by the force theorem, a k-mesh 1.5 times as fine, with the couplings faded out by 36 Å, changed the mean-field temperature by a median 1%. It changed those stiffnesses and magnon speeds that we would give as values by a median 3%, and one in ten by over 14%, and it reversed the order's stability against small turns in 9 of the metals."]}, "run_times": {"this_property": ["r²SCAN single point (7 atoms, 120 k-points, spin-polarised, light settings): 19 s on 4 vCPUs (AMD EPYC).", "r²SCAN single point with exchange couplings (7 atoms, 756 k-points, spin-polarised): 20 min on 8 vCPUs (Intel Xeon).", "UppASD, classical Heisenberg Monte Carlo temperature scan with the model's ground state (2 spins and 872 couplings per cell, supercells of some thousands of spins): 34 min on 2 vCPUs (AMD EPYC).", "Together these used 3.8 vCPU-hours."]}}